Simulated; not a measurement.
{"material": "amorphous Ta₀.₈Mg₀.₂O₁.₆N₀.₄ on GaN", "family": "amorphous insulators on GaN and silicon carbide", "design": {"channel": "GaN", "host": "Ta", "guest": "Mg", "share": 0.2, "nitrogen": 0.2}, "what": "one cell of amorphous Ta₀.₈Mg₀.₂O₁.₆N₀.₄", "formula": "Mg7Ta28N14O56", "method": "Quenched from the melt with the learned potential PET-MAD, which also gave the vibrations, and relaxed with its cell in r²SCAN (our DFT code). The gap with vibrations is from one snapshot, so its difference from the gap at rest is noisy. A gap is at Γ. It passes over one filled level for every 20 anions, and up to as many empty ones that are spread over fewer than ten atoms. The optical permittivity is from r²SCAN in VASP.", "check_against_measurements": {"summary": "Barriers for holes were compared with 18 photoemission values from three groups, mostly of simple oxides on GaN. A change of insulator within one group's values was 0.63 eV off, against 1.03 eV for predicting no change, but among the metal oxides alone it was hardly better than predicting no change. Barriers for electrons failed the same check (1.6 eV off, no better than no change), and oxynitrides, the interface's own dipole and the other properties are unchecked.", "properties": {"barrier for holes": {"bar": "missed, with an error in a change of 0.63 eV, where 0.5 was allowed and predicting no change gives 1.03", "least_change_taken_as_resolved": "0.65 eV"}}, "failed": {"barrier for electrons": "an error in a change of 1.63 eV, against a bar of 0.50 and 1.60 for predicting no change"}}, "known_limit": "Against 12 measured cases on GaN and SiC, ten of this method's conduction edges were within about 0.8 eV, as often high as low. MgO's was about 3 eV too low, and that of an oxide of Al and Ti 1.5 eV too high. So a change in the barrier for electrons between insulators was no better than predicting none.", "caveats": ["By our own rule, a cell is partly crystallised if its cations' strongest Bragg peak is over half a perfect crystal's. Glassy ones have 0.15 to 0.4 of it, and some lie between.", "The hybrid's gaps of these glasses can miss those of real films by about 2 eV either way. Silica's is 9.9 eV against a measured 8.9 (Afanas'ev and Stesmans, 2000), and MgO's barriers on GaN are 2.3 eV for holes and 0.1 for electrons, against a measured 1.2 and 2.8 (Supardan and colleagues, 2019)."], "quench_ps": 14.4, "partly_crystallised": false, "density_g_cm3": 7.412, "optical_permittivity_zz": 4.637, "gap_ev": {"r2scan": 3.229, "hse06": 4.085, "dielectric_dependent_pbe0": 4.567, "dielectric_dependent_pbe0_with_vibrations": 4.083}, "cations": {"Mg": {"anions_around": 4.857, "median_bond_angstrom": 2.051}, "Ta": {"anions_around": 5.643, "median_bond_angstrom": 1.99}}, "largest_force_left_ev_angstrom": 0.431, "structure_from_learned_potential": {"lattice_angstrom": [[11.374, 0.0, 0.0], [0.0, 11.374, 0.0], [0.0, 0.0, 11.374]], "sites_fractional": [["O", 0.0516, 0.8396, 0.6311], ["Mg", 0.7715, 0.2741, 0.4703], ["Ta", 0.9119, 0.6369, 0.2856], ["O", 0.6527, 0.7706, 0.7309], ["Ta", 0.5197, 0.3501, 0.5378], ["Ta", 0.1423, 0.0788, 0.7687], ["N", 0.5113, 0.3386, 0.7136], ["O", 0.4951, 0.9023, 0.8919], ["O", 0.8826, 0.5214, 0.9898], ["N", 0.9979, 0.8889, 0.0845], ["O", 0.9695, 0.4421, 0.7612], ["O", 0.3343, 0.251, 0.1821], ["O", 0.8747, 0.7212, 0.1566], ["Ta", 0.3264, 0.3197, 0.3316], ["O", 0.2363, 0.8277, 0.9905], ["Ta", 0.2601, 0.2419, 0.0268], ["Mg", 0.5684, 0.2426, 0.0299], ["Ta", 0.2472, 0.6769, 0.9287], ["Mg", 0.4865, 0.6327, 0.1064], ["Ta", 0.2258, 0.4702, 0.6117], ["O", 0.5528, 0.1161, 0.1664], ["O", 0.0965, 0.3708, 0.5745], ["O", 0.8593, 0.3406, 0.6033], ["N", 0.4407, 0.1096, 0.6875], ["N", 0.9998, 0.1564, 0.7051], ["Ta", 0.8296, 0.9146, 0.0748], ["Ta", 0.9435, 0.4944, 0.6048], ["O", 0.649, 0.8987, 0.0645], ["O", 0.6628, 0.3947, 0.4259], ["Ta", 0.674, 0.5395, 0.3415], ["N", 0.9642, 0.0216, 0.4477], ["O", 0.2121, 0.9298, 0.2187], ["O", 0.7957, 0.8542, 0.5502], ["O", 0.5329, 0.5728, 0.7675], ["O", 0.4377, 0.7933, 0.0951], ["Ta", 0.3145, 0.8909, 0.338], ["O", 0.3759, 0.0395, 0.4236], ["Ta", 0.4924, 0.9406, 0.0866], ["Ta", 0.0121, 0.3738, 0.3142], ["O", 0.1938, 0.1054, 0.5896], ["O", 0.5312, 0.5206, 0.5333], ["O", 0.1576, 0.2991, 0.3537], ["N", 0.7754, 0.5097, 0.2157], ["Ta", 0.6057, 0.169, 0.7317], ["Ta", 0.3396, 0.0151, 0.595], ["O", 0.2937, 0.4591, 0.7586], ["O", 0.6428, 0.6282, 0.024], ["O", 0.3476, 0.473, 0.3104], ["O", 0.2444, 0.1742, 0.8564], ["Ta", 0.6326, 0.6291, 0.6479], ["O", 0.953, 0.2769, 0.9269], ["O", 0.6083, 0.9809, 0.4429], ["O", 0.351, 0.7395, 0.3233], ["O", 0.7108, 0.1528, 0.3495], ["O", 0.6603, 0.016, 0.6884], ["Ta", 0.9077, 0.2798, 0.7622], ["O", 0.3771, 0.579, 0.9692], ["Ta", 0.5407, 0.0978, 0.3332], ["Ta", 0.8737, 0.2221, 0.0617], ["O", 0.4582, 0.8881, 0.6031], ["O", 0.9363, 0.4884, 0.4267], ["O", 0.6374, 0.2262, 0.5687], ["Ta", 0.6219, 0.8903, 0.5798], ["O", 0.5489, 0.1367, 0.8899], ["N", 0.1019, 0.6177, 0.9746], ["N", 0.088, 0.5986, 0.6115], ["O", 0.8208, 0.0647, 0.0083], ["O", 0.8176, 0.8104, 0.944], ["O", 0.2426, 0.861, 0.4974], ["O", 0.3647, 0.0456, 0.016], ["Mg", 0.4151, 0.6078, 0.4071], ["Ta", 0.1891, 0.7358, 0.6143], ["Ta", 0.0436, 0.4734, 0.0655], ["O", 0.5915, 0.726, 0.5193], ["O", 0.595, 0.4235, 0.9444], ["N", 0.7339, 0.3073, 0.0734], ["O", 0.1466, 0.1241, 0.0739], ["O", 0.751, 0.2343, 0.7923], ["N", 0.9666, 0.3349, 0.1608], ["N", 0.1728, 0.3767, 0.0301], ["O", 0.7982, 0.9355, 0.2495], ["O", 0.9332, 0.1186, 0.1935], ["O", 0.926, 0.249, 0.3955], ["Ta", 0.46, 0.4337, 0.8452], ["Mg", 0.9491, 0.712, 0.9935], ["Mg", 0.0501, 0.1868, 0.5257], ["Ta", 0.7318, 0.4867, 0.0475], ["N", 0.4739, 0.2471, 0.3917], ["O", 0.2491, 0.715, 0.7651], ["O", 0.2979, 0.6175, 0.5423], ["O", 0.4624, 0.9476, 0.2586], ["N", 0.0454, 0.5369, 0.2269], ["O", 0.5383, 0.5928, 0.271], ["Ta", 0.1408, 0.9554, 0.056], ["Mg", 0.6463, 0.784, 0.9126], ["N", 0.2756, 0.9594, 0.7493], ["O", 0.3384, 0.3737, 0.524], ["Ta", 0.9482, 0.8669, 0.5038], ["O", 0.7754, 0.6568, 0.3947], ["Ta", 0.4038, 0.0297, 0.847], ["Ta", 0.8566, 0.0694, 0.3237], ["O", 0.988, 0.7556, 0.3866], ["O", 0.7922, 0.5731, 0.6342], ["O", 0.0844, 0.9901, 0.8912], ["O", 0.4057, 0.3114, 0.9577]]}, "structure_after_r2scan": {"lattice_angstrom": [[11.392, -0.135, -0.3], [-0.135, 11.106, -0.504], [-0.3, -0.504, 11.238]], "sites_fractional": [["O", 0.055, 0.8802, 0.6253], ["Mg", 0.7623, 0.2942, 0.4663], ["Ta", 0.9554, 0.6286, 0.309], ["O", 0.6301, 0.7934, 0.7263], ["Ta", 0.5134, 0.3711, 0.5537], ["Ta", 0.1184, 0.0388, 0.7318], ["N", 0.5041, 0.3508, 0.7255], ["O", 0.4618, 0.9062, 0.875], ["O", 0.8711, 0.5176, 0.0125], ["N", 0.9885, 0.8785, 0.0529], ["O", 0.9798, 0.4491, 0.7738], ["O", 0.3241, 0.2419, 0.1815], ["O", 0.9345, 0.7081, 0.1822], ["Ta", 0.3229, 0.3194, 0.337], ["O", 0.2434, 0.8038, 0.9899], ["Ta", 0.2555, 0.2236, 0.02], ["Mg", 0.5663, 0.24, 0.0354], ["Ta", 0.2422, 0.6462, 0.9163], ["Mg", 0.4762, 0.6471, 0.1503], ["Ta", 0.2258, 0.4977, 0.6239], ["O", 0.5413, 0.1237, 0.1633], ["O", 0.1014, 0.3852, 0.5809], ["O", 0.8635, 0.3408, 0.6073], ["N", 0.4316, 0.1107, 0.6742], ["N", 0.9982, 0.1546, 0.7015], ["Ta", 0.8238, 0.9318, 0.0499], ["Ta", 0.9491, 0.5082, 0.6221], ["O", 0.6514, 0.9667, 0.0227], ["O", 0.6635, 0.4426, 0.4671], ["Ta", 0.696, 0.5837, 0.3844], ["N", 0.9412, 0.9951, 0.4233], ["O", 0.201, 0.9209, 0.2017], ["O", 0.8013, 0.8778, 0.5872], ["O", 0.575, 0.5865, 0.8207], ["O", 0.4981, 0.7863, 0.059], ["Ta", 0.3155, 0.8805, 0.3072], ["O", 0.3737, 0.0407, 0.4002], ["Ta", 0.4961, 0.951, 0.0529], ["Ta", 0.0172, 0.3629, 0.3229], ["O", 0.1854, 0.0975, 0.5717], ["O", 0.5054, 0.5462, 0.5846], ["O", 0.1578, 0.2815, 0.364], ["N", 0.7913, 0.519, 0.2569], ["Ta", 0.599, 0.1859, 0.7307], ["Ta", 0.3331, 0.012, 0.5647], ["O", 0.2927, 0.4824, 0.7792], ["O", 0.6389, 0.6097, 0.0821], ["O", 0.3509, 0.4731, 0.3126], ["O", 0.2349, 0.1398, 0.8376], ["Ta", 0.6393, 0.6359, 0.6768], ["O", 0.9574, 0.3057, 0.9351], ["O", 0.6127, 0.9739, 0.4229], ["O", 0.3634, 0.7247, 0.2759], ["O", 0.7008, 0.1589, 0.3484], ["O", 0.65, 0.0321, 0.6748], ["Ta", 0.9086, 0.2865, 0.7624], ["O", 0.3796, 0.5719, 0.9857], ["Ta", 0.5334, 0.0971, 0.3271], ["Ta", 0.8735, 0.2149, 0.0463], ["O", 0.4597, 0.882, 0.5608], ["O", 0.9372, 0.4846, 0.4401], ["O", 0.6321, 0.2468, 0.5732], ["Ta", 0.6249, 0.8921, 0.566], ["O", 0.5399, 0.1405, 0.8807], ["N", 0.0984, 0.5969, 0.9748], ["N", 0.0825, 0.6186, 0.6277], ["O", 0.8452, 0.0603, 0.9497], ["O", 0.7879, 0.7788, 0.9661], ["O", 0.2479, 0.8576, 0.4631], ["O", 0.3587, 0.0555, 0.0046], ["Mg", 0.4093, 0.6207, 0.4107], ["Ta", 0.1912, 0.7648, 0.6079], ["Ta", 0.0474, 0.4543, 0.0647], ["O", 0.633, 0.7088, 0.5135], ["O", 0.588, 0.4105, 0.9775], ["N", 0.737, 0.2938, 0.0847], ["O", 0.1316, 0.1121, 0.0538], ["O", 0.7515, 0.2491, 0.7978], ["N", 0.9753, 0.3134, 0.1646], ["N", 0.178, 0.3674, 0.0277], ["O", 0.7745, 0.9245, 0.2188], ["O", 0.9018, 0.0935, 0.1674], ["O", 0.9201, 0.2346, 0.3915], ["Ta", 0.4589, 0.4396, 0.8757], ["Mg", 0.9383, 0.6937, 0.006], ["Mg", 0.05, 0.1952, 0.524], ["Ta", 0.7368, 0.479, 0.0887], ["N", 0.4732, 0.2551, 0.3964], ["O", 0.2484, 0.7071, 0.7579], ["O", 0.283, 0.6323, 0.5312], ["O", 0.453, 0.9447, 0.2286], ["N", 0.0709, 0.5118, 0.2439], ["O", 0.5555, 0.5995, 0.3047], ["Ta", 0.1342, 0.9379, 0.0313], ["Mg", 0.6225, 0.7213, 0.9531], ["N", 0.2729, 0.9302, 0.7029], ["O", 0.3329, 0.3877, 0.5305], ["Ta", 0.9295, 0.852, 0.4976], ["O", 0.8271, 0.7131, 0.4092], ["Ta", 0.3856, 0.0389, 0.8251], ["Ta", 0.8366, 0.0626, 0.3116], ["O", 0.0472, 0.7345, 0.4299], ["O", 0.8028, 0.5916, 0.6579], ["O", 0.0919, 0.9521, 0.8617], ["O", 0.3911, 0.3068, 0.9492]]}, "run_times": ["r²SCAN and HSE06 on the channel's crystal in our DFT code (4 atoms): 11 s on 16 vCPUs (Intel Xeon).", "melt, quench and vibrations of the glass with PET-MAD, 6 runs (105 atoms): 1,422 to 2,024 s each on 4 vCPUs (AMD EPYC).", "r²SCAN relaxation of the glass in our DFT code, 6 runs (105 atoms): 217 to 990 s each on 16 vCPUs (Intel Xeon).", "levels of the glass in our DFT code, once with HSE06 and twice with dielectric-dependent PBE0, 6 runs (105 atoms): 327 to 1,261 s each on 16 vCPUs (Intel Xeon).", "melt and quench of the insulator on the channel with PET-MAD, 10 runs (281 atoms): 540 to 1,543 s each on 16 vCPUs (AMD EPYC, Intel Xeon).", "r²SCAN relaxation of the stack in our DFT code, 10 runs (371 atoms): 435 to 1,227 s each on 16 vCPUs (Intel Xeon)."]}